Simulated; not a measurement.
{"formula": "NiAuS2", "space_group": "P6_3/mmc", "property": "relaxed structure and formation energy", "method": {"name": "r²SCAN", "program": "dft", "known_error": "On magnetic metals in our tests, it missed measured formation enthalpies by 0.08 eV per atom and volumes by 2% on average. Its competing phases and elements may have used any of our builds. Put on one zero, their energies agreed within 0.13 meV per atom in nine of ten, but about one magnetic run in fifty ended in another state."}, "notes": ["A learned potential took the relaxation's first steps, and DFT finished it. No distortion of lower symmetry was looked for, except any that an order of spins or orbitals brings, so the crystal may be unstable against one.", "The values with spin–orbit coupling rest on a further run, with no atom moved and the spins started along c. All the others leave it out.", "The hull is built from a list of measured and predicted phases of these elements, in the same method. Most of those were relaxed by a learned potential and then loosely by DFT, which in a few left the potential's cell as it was.", "In our tests the cohesive energies of 22 transition metals missed by 0.4 eV per atom on average, and a compound carries its elements' errors in proportion.", "The states at the Fermi level are averaged over about 0.1 eV.", "The formation energy is relative to ferromagnetic fcc Ni, fcc Au and orthorhombic S₈.", "Our list of phases has no other structure of this formula, so none was compared.", "Without a U, r²SCAN can turn an insulating sulfide or selenide with moments into a metal, as r²SCAN did GaV₄S₈ in our tests, though most such metals had no gap in HSE06 either.", "r²SCAN can give a metal moments that are too large, or that the real one lacks, and can choose the wrong order."], "caution": "Some of these results are doubtful; see the notes after them.", "values": {"formation_energy_eV_per_atom": -0.34, "energy_above_hull_meV_per_atom": 0, "cohesive_energy_eV_per_atom": 3.84, "band_gap_eV": 0.0, "states_at_fermi_level_per_eV_per_atom": 0.38, "unenhanced_sommerfeld_coefficient_mJ_per_K2_per_mol_of_atoms": 0.89, "density_g_per_cm3": 7.56, "volume_Å3_per_atom": 17.57, "magnetic_order": "antiferromagnetic", "kind_of_order_is_decided_in_this_method": true, "net_moment_μB_per_formula_unit": 0.0, "formation_energy_with_spin_orbit_eV_per_atom": -0.335, "band_gap_with_spin_orbit_eV": 0.0, "states_at_fermi_level_with_spin_orbit_per_eV_per_atom": 0.39, "dimensions_of_bonding": 3, "is_polar": false, "nearest_neighbours_Å": {"Au–S": 2.3, "Ni–S": 2.3}, "neighbours": {"Ni": "6 S at 2.30 Å [NiS₆ octahedron, angles 85 to 95°]", "Au": "2 S at 2.30 Å (180° apart)", "S": "1 Au at 2.30 Å and 3 Ni at 2.30 Å"}, "shortest_distances_of_other_pairs_Å": {"Ni–Ni": 3.41, "Au–Au": 3.41}, "lowest_mixture_of_other_formulas": [{"formula": "Ni3S4", "space_group": "Fd-3m", "share_of_atoms": 0.438, "formation_energy_eV_per_atom": -0.484, "structure_is_from": "the Materials Project"}, {"formula": "Au2S", "space_group": "Pn-3m", "share_of_atoms": 0.375, "formation_energy_eV_per_atom": -0.112, "structure_is_from": "the Materials Project"}, {"formula": "NiS2", "space_group": "Pa-3", "share_of_atoms": 0.188, "formation_energy_eV_per_atom": -0.429, "structure_is_from": "the Materials Project"}], "energy_above_that_mixture_meV_per_atom": -6}, "structure": {"cell": {"a": 3.407, "c": 13.977}, "sites": [["Ni", "2a", 0, 0, 0], ["Au", "2c", "1/3", "2/3", 0.25], ["S", "4f", "1/3", "2/3", 0.0856]], "relaxed_in": "r²SCAN", "before_relaxation": {"source": "a calculated one from the Alexandria database", "space_group": "P6_3/mmc", "cell": {"a": 3.417, "c": 14.029}, "sites": [["Ni", "2a", 0, 0, 0], ["Au", "2c", "1/3", "2/3", 0.25], ["S", "4f", "1/3", "2/3", 0.0836]]}}, "notes_on_the_results": {"notes": ["Through its 6 S, Ni shares edges with 6 Ni. That count leaves out Au.", "The Ni ions lie on a symmetry axis and, by a rough count from the net moment, may have their d level partly filled, and no run started from a Jahn–Teller distortion that alternates from ion to ion. So r²SCAN could have missed a gap that needs such a distortion, or an order of the orbitals or charges."]}, "run_times": {"relaxation_and_ground_state": ["The learned potential PET-OMat, first guess at the structure, which DFT may not use (8 atoms): 10 s on 4 vCPUs (AMD EPYC).", "r²SCAN single point, 6 runs (8 atoms): from 6 s (432 k-points, light settings) to 26 s (900 k-points, spin-polarised) on 4 vCPUs, summing to 83 s.", "r²SCAN single point, 8 runs (spin-polarised): from 10 s (16 atoms, 216 k-points, light settings) to 38 s (32 atoms, 108 k-points, light settings) on 16 vCPUs, summing to 3.0 min.", "r²SCAN relaxation, 3 runs (spin-polarised, 5 steps): from 8 s (8 atoms, 363 k-points) to 42 s (16 atoms, 450 k-points) on 16 vCPUs (AMD EPYC), summing to 67 s.", "r²SCAN single point with band energies (8 atoms, 900 k-points, bands at 211 k-points, spin-polarised): 19 s on 16 vCPUs (AMD EPYC).", "r²SCAN single point with density of states (8 atoms, 243 k-points, 1,944-point k-mesh for the density of states, spin-polarised): 9 s on 16 vCPUs (AMD EPYC).", "r²SCAN+SOC single point with density of states (8 atoms, 243 k-points, 1,944-point k-mesh for the density of states): 24 s on 16 vCPUs (AMD EPYC).", "Together these used 87 vCPU-minutes."]}}